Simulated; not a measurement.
{"formula": "CdGeAsP", "space_group": "I2_12_12_1", "property": "elastic stiffness", "method": {"name": "r²SCAN, from the stresses under strains of about 1% with the atoms relaxed, at 0 K", "program": "dft", "known_error": "In our tests of r²SCAN on semiconductors and insulators without moments, the bulk modulus was typically 6% from the measured one (167 crystals), and the shear modulus 4%, mostly too high (57)."}, "notes": ["The constants are the independent ones, in Voigt's notation, with x along a and y in the plane of a and b.", "The first three moduli are a polycrystal's, as Hill's means of Reuss's and Voigt's bounds, and they give the sound speeds and the Debye temperature. The hydrostatic bulk modulus is a single crystal's, in the limit of zero pressure. The minimum conductivity is Cahill's estimate of what vibrations alone would carry in the same solid fully disordered, at high temperature, and isn't the crystal's.", "An elastically stable crystal can still have unstable vibrations."], "structure": {"cell": {"a": 5.822, "b": 5.905, "c": 11.08}, "sites": [["Cd", "4c", 0, 0.25, 0.1162], ["Ge", "4c", 0, 0.25, 0.622], ["As", "4a", 0.2748, 0, 0.25], ["P", "4b", 0.25, 0.5369, 0]], "relaxed_in": "r²SCAN", "starting_structure": "a calculated one from the Materials Project"}, "values": {"bulk_modulus_GPa": 67.2, "shear_modulus_GPa": 34.7, "young_modulus_GPa": 88.8, "poisson_ratio": 0.28, "elastically_stable": true, "elastic_constants_GPa": {"C11": 99.3, "C12": 49.8, "C13": 52.9, "C22": 104, "C23": 53.3, "C33": 90.5, "C44": 47.4, "C55": 46.4, "C66": 44.7}, "density_g_per_cm3": 5.07, "hydrostatic_bulk_modulus_GPa": 67.2, "bulk_modulus_bounds_GPa": [67.2, 67.2], "shear_modulus_bounds_GPa": [32.5, 36.9], "universal_anisotropy_index": 0.67, "bulk_over_shear_modulus": 1.94, "young_moduli_along_x_y_z_GPa": [63.6, 67.2, 53.2], "linear_compressibilities_along_x_y_z_per_TPa": [4.87, 4.43, 5.6], "longitudinal_sound_speed_km_per_s": 4.73, "transverse_sound_speed_km_per_s": 2.61, "mean_sound_speed_km_per_s": 2.91, "debye_temperature_K": 302, "minimum_lattice_thermal_conductivity_W_per_m_K": 0.67}, "ground_state": {"method": "r²SCAN", "program": "dft", "energy_above_hull_meV_per_atom": 6, "magnetic_order": "none"}, "notes_on_the_results": {"notes": ["The remaining notes are on the crystal's structure and ground state.", "At its size, the gap in r²SCAN is typically 20 to 40% too narrow, by our tests, and can be under half the real one."]}, "run_times": {"this_property": ["r²SCAN relaxation in a fixed cell for the elastic constants, 7 runs (8 atoms, 245 k-points): from 16 s (3 steps) to 56 s (5 steps) on 16 vCPUs, summing to 4.3 min."]}}